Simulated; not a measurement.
{"formula": "InGa7O12", "space_group": "P-1", "property": "point defect", "of": {"defect": "In on Ga's site", "site": ["Ga", "2i", 0.2801, 0.0402, 0.0355]}, "method": {"name": "r²SCAN supercell at one k-point, searched from several starting structures in PBEsol, corrected for its size, and set against HSE06's band edges", "program": "VASP 6.6.1, with our DFT code for the band edges and the permittivity, and pydefect 0.10.1 for the correction", "known_error": "This sort of defect wasn't checked systematically, but donors' levels deeper than 0.1 eV were 0.4 eV from measured ones on average, and anion vacancies' 0.6 eV; formation energies were 0.5 eV off for Schottky and Frenkel pairs, nearly all in halides, and a like calculation of neutral oxygen vacancies was 0.8 eV off."}, "notes": ["O₂ is taken as no richer than at 1000 K and 1 bar, and all else is at 0 K.", "An electron that might trap itself beside it wasn't sought. Only the nearest neighbours are listed, so longer bonds may be left out. HSE06 often makes so wide a gap too narrow, by a few tenths of an eV or, in the widest, by over 2 eV, so levels may lie further from one edge or both than is given, and one just inside the true gap may be missed. The edges' error also passes into the formation energies of charged states, and of those with a shallow or localised carrier.", "The remaining notes are on the crystal's structure and ground state.", "The gap in r²SCAN is typically 20 to 30% too narrow, by our tests."], "caution": "Some of these results are doubtful; see the notes after them.", "values": {"host_band_gap_eV": 3.94, "stable_charges": [0], "transition_levels": [], "formation_energy_with_fermi_level_at_valence_band_top_eV": {"0": 0.3}, "formation_energy_with_fermi_level_in_mid_gap_eV": 0.3, "growth_for_these_energies": {"favours_the_defect": "most", "chemical_potentials_from_elements_at_0_K_eV": {"In": 0.0, "Ga": -0.58}, "in_equilibrium_with": ["the phases into which the crystal would decompose, in its place", "solid InGaO₃ from the Materials Project"]}}, "structure": {"cell": {"a": 7.648, "b": 7.747, "c": 8.508, "alpha": 72.23, "beta": 75.52, "gamma": 67.08}, "sites": [["In", "2i", 0.0227, 0.2895, 0.2882], ["Ga", "2i", 0.0923, 0.0959, 0.7071], ["Ga", "2i", 0.1645, 0.6662, 0.0469], ["Ga", "2i", 0.2274, 0.4593, 0.4589], ["Ga", "2i", 0.2801, 0.0402, 0.0355], ["Ga", "2i", 0.3498, 0.8414, 0.4509], ["Ga", "2i", 0.4175, 0.4071, 0.7948], ["Ga", "2i", 0.4774, 0.2107, 0.2099], ["O", "2i", 0.0352, 0.3173, 0.536], ["O", "2i", 0.0561, 0.2724, 0.0384], ["O", "2i", 0.1259, 0.8711, 0.1334], ["O", "2i", 0.1369, 0.8988, 0.6093], ["O", "2i", 0.2163, 0.4606, 0.6877], ["O", "2i", 0.2259, 0.4456, 0.2201], ["O", "2i", 0.3023, 0.0197, 0.8104], ["O", "2i", 0.3021, 0.0537, 0.2687], ["O", "2i", 0.3708, 0.6182, 0.8786], ["O", "2i", 0.3724, 0.6361, 0.3702], ["O", "2i", 0.4452, 0.2248, 0.4411], ["O", "2i", 0.4649, 0.1912, 0.973]], "relaxed_in": "r²SCAN", "starting_structure": "an ordered model of a disordered alloy, made by putting other elements into a structure from the Materials Project or the Crystallography Open Database and relaxing it with the learned potential PET-OMat"}, "ground_state": {"method": "r²SCAN", "program": "our DFT code", "energy_above_hull_meV_per_atom": 7, "magnetic_order": "none"}, "notes_on_the_results": {"notes": ["Charges from +2 to −2 were calculated, in a supercell of 120 atoms whose images lie 9.9 Å apart. There, at one mean-value k-point, away from Γ, VASP relaxed 17 defect structures with PBEsol, and then, with r²SCAN, the best at each charge that the defect held. A relaxation stops, often at its first step in the second functional, once it is predicted to gain under 4 meV more in the first or 8 meV in the second, and that gain is counted. One that runs out of steps may have up to 50 meV left. The size correction (after Kumagai and Oba) uses a static permittivity of 9.9 to 12.3 by axis. Of three sites it is on the one that is lowest at a charge of 0, by 0.51 and 0.52 eV in PBEsol. Its other charges were started only there, and on another site its levels may differ. Of the seven sites that Ga has, only three were calculated.", "Aligned by the mean electrostatic potential, HSE06's valence-band top lies 0.85 eV below r²SCAN's, and its conduction-band bottom 0.31 eV above r²SCAN's, whose gap is 2.78 eV with the supercell's settings. Unless it is said below, a deep level stays put while those edges move, so its depth changes by that edge's shift.", "At a charge of 0, it has 6 O at 2.08 to 2.20 Å, where Ga had 6 O at 1.93 to 2.08 Å. At a charge of +1 the defect has the localised hole. It is shared by two O, which close from 2.81 to 2.40 Å and hold 48% and 38% of its orbital.", "These energies put the crystal 7 meV per atom above its competing phases of other formulas, which is within the functional's error, so it is taken as level with them, which narrows the chemical potentials' range or fixes them.", "The following capture's numbers are only for information, and aren't settled, since the energy of one of its two charges isn't. At a charge of +1 the defect can capture an electron from the conduction-band bottom, which frees 3.21 eV. The atoms then move, by 2.4 amu^½ Å in mass-weighted distance, and give 1.16 eV to phonons, so the emission peaks at 2.05 eV. Of that relaxation, 0.29 eV is the correction for the cell's size, mostly for the ions' polarisation beyond it. The motion and its forces are only those within the cell. By the forces that set off that motion, the phonons' mean energy is 56 meV, and so the Huang–Rhys factor is 21. That makes the band 0.60 eV wide at half its height in the cold, and 0.67 eV at 300 K. The two states' parabolas cross 0.91 eV up, which is the classical barrier to capture without light. Any error in HSE06's gap passes into these energies.", "A hole traps itself beside it by 0.73 eV, and in the perfect crystal by 0.78 eV, so the defect hardly binds it, and the energy and levels at a charge of +1 aren't counted.", "These numbers aren't settled, and are only for information. With the Fermi level at the valence-band top, the formation energy came out at 1.16 eV at a charge of +2 and −0.43 eV at +1. A localised carrier's energy is from an orbital of the distorted cell without it, and moves with its band edge from r²SCAN to HSE06. Counted from the valence-band top, the runs put the level (+1/0) at 0.73 eV."]}, "run_times": {"this_property": ["Our DFT code, r²SCAN single point (40 atoms, 3×3×3 k-mesh): 18 s on 4 vCPUs (Intel Xeon 6975P-C).", "Our DFT code, HSE06 single point (40 atoms, 3×3×3 k-mesh): 2.3 min on 32 vCPUs (AMD EPYC).", "Our DFT code, r²SCAN single point with band energies (40 atoms, 48 k-points, bands at 4 k-points): 41 s on 4 vCPUs (Intel Xeon 6975P-C).", "Our DFT code, r²SCAN DFPT Γ-point phonons, permittivity and Born charges with their ground state (40 atoms, 48 k-points, further k-points of its own for the field's response): 7.9 min on 16 vCPUs (AMD EPYC).", "pydefect, finite-size charge corrections, 19 runs: 2 to 5 s each on 4 vCPUs, summing to 52 s.", "Its runs, timed or not, include those on the perfect crystal, and any on an element, but not those behind its hull of competing phases."]}}